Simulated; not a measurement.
{"formula": "RbAgZrBr6", "space_group": "P-31c", "property": "band gap", "method": {"name": "HSE06, without phonons or spin–orbit coupling, but for the values that name the coupling", "program": "dft", "known_error": "In our tests on nine compounds of Cu with an early transition metal, HSE06 was usually too wide, by 0.3 eV on average, and in two such oxides of Ag it was within 0.25."}, "values": {"band_gap_eV": 3.16, "gap_type": "direct", "valence_top_at": "Γ", "conduction_bottom_at": "Γ", "least_direct_gap_eV": 3.16, "band_gap_with_spin_orbit_eV": 3.12}, "structure": {"cell": {"a": 7.224, "c": 13.992}, "sites": [["Rb", "2b", 0, 0, 0], ["Ag", "2c", "1/3", "2/3", 0.25], ["Zr", "2d", "2/3", "1/3", 0.25], ["Br", "12i", 0.0229, 0.3888, 0.6391]], "relaxed_in": "r²SCAN+rVV10", "starting_structure": "a calculated one from the Alexandria database"}, "ground_state": {"method": "r²SCAN+rVV10", "program": "dft", "energy_above_hull_meV_per_atom": 54, "band_gap_eV": 2.25, "magnetic_order": "none"}, "notes_on_the_results": {"notes": ["The gap with spin–orbit coupling is HSE06's, less the 0.04 eV that the coupling takes from the gap in r²SCAN on this structure."]}, "run_times": {"this_property": ["HSE06 single point with band energies (18 atoms, 32 k-points, bands at 1 k-point): 21 s on 32 vCPUs (AMD EPYC).", "r²SCAN single point, 2 runs (18 atoms): 9 s (32 k-points) and 13 s (75 k-points) on 4 vCPUs (AMD EPYC).", "r²SCAN single point with band energies (18 atoms, 32 k-points, bands at 28 k-points): 16 s on 16 vCPUs (Intel Xeon).", "r²SCAN single point with band energies (18 atoms, 32 k-points, bands at 9 k-points): 14 s on 4 vCPUs (AMD EPYC).", "r²SCAN+SOC single point with band energies (18 atoms, 32 k-points, with a search for the band edges over many further k-points): 17 s on 16 vCPUs (Intel Xeon).", "Together these used 22 vCPU-minutes.", "Of these, the runs added for a study of the band edges with spin–orbit coupling (methods run: r²SCAN, r²SCAN+SOC) used 11 vCPU-minutes.", "A calculation may also rest on runs that weren't added for it."]}}